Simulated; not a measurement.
{"formula": "La2CoNiSi4", "space_group": "Amm2", "property": "magnetic ground state among collinear orders", "method": {"name": "r²SCAN", "program": "dft", "known_error": "On metals of V to Ni other than oxides and halides in our tests, it told rightly whether a magnet has a net moment or is an antiferromagnet in 82 of 96, made strong magnets' net moments 14% too large on average, and gave moments to 13 of 22 that have no magnetic order. Its competing phases and elements may have used any of our builds. Put on one zero, their energies agreed within 0.13 meV per atom in nine of ten, but about one magnetic run in fifty ended in another state."}, "notes": ["The moments are spins alone, and a site's is that within a sphere whose radius is about 0.4 of its atom's shortest bond.", "r²SCAN puts the magnetic metals Cr, Fe and Co too low in energy beside many of their compounds, so one that has been made can seem unstable, most of all where that element is among its competing phases.", "Plain r²SCAN's moments in the antiferromagnetic metals that we tested were about right where the measured ones are large, but 1 to 2 μB too high where those are about 2 μB or less. Plain r²SCAN also gives moments, small or large, to many metals that have no magnetic order."], "caution": "Some of these results are doubtful; see the notes after them.", "structure": {"cell": {"a": 4.093, "b": 4.234, "c": 16.591}, "sites": [["La", "2a", 0, 0, 0], ["La", "2b", 0.5, 0, 0.2163], ["Co", "2a", 0, 0, 0.7903], ["Ni", "2b", 0.5, 0, 0.4267], ["Si", "2a", 0, 0, 0.3573], ["Si", "2a", 0, 0, 0.6512], ["Si", "2b", 0.5, 0, 0.567], ["Si", "2b", 0.5, 0, 0.857]], "relaxed_in": "r²SCAN", "starting_structure": "a calculated one from the Open Quantum Materials Database"}, "values": {"magnetic_order": "antiferromagnetic", "kind_of_order_is_decided_in_this_method": false, "net_moment_μB_per_formula_unit": 0.0, "site_moments_μB": {"Co": [0.5, -0.5]}, "list_of_orders": [{"order": "the ground state's order (spins opposed in all of the Co–Co pairs at 4.10 Å)", "energy_meV_per_magnetic_atom": -0.4}, {"order": "no moments", "energy_meV_per_magnetic_atom": 0}]}, "ground_state": {"method": "r²SCAN", "program": "dft", "energy_above_hull_meV_per_atom": 18}, "notes_on_the_results": {"notes": ["By their coarse meshes of k-points, the list's energies can be several meV off.", "The magnetic order is undecided, since the lowest states are too close to rank with confidence. The values are for one of them. Spins are opposed in all of the Co–Co pairs at 4.09 Å and in all at 4.23 Å. The spins form alternating (111) layers, 2.9 Å apart. Only some starts reach its moments, and DFT often gives such a metal moments that the real one lacks, so this one's may not be real.", "This is the lowest state found from nine collinear starts. The list's distances and energies, per Co, are from rougher runs with fewer k-points, on the structure relaxed from parallel spins. With the two compared states relaxed and with the full k-points, this state lies 1.2 meV per Co below the state without moments."]}}